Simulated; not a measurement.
{"formula": "Ca3Cu3(PO4)4", "space_group": "P2_1/c", "property": "magnetic ordering temperature, exchange couplings and magnons", "method": {"name": "r²SCAN+U (U = 3 eV on Cu) fit to collinear orders' energies, with a classical Monte Carlo", "program": "The DFT code and UppASD 6.0.2", "known_error": "Our tests had too few crystals with such spins to give its error."}, "notes": ["These values belong to the calculated collinear order, which may well not be the real one, and another order would have others.", "The couplings are from the energies of collinear orders, with the relaxed crystal held. 14 runs were made, in cells of up to 104 atoms. The k-meshes have 9 to 16 points.", "Without a U, this fit gave KCuF₃ five times its measured temperature, so with spins on Cu its temperatures may be far too high.", "The Curie–Weiss temperature is much rougher than an ordering temperature, and can have the wrong sign where couplings compete.", "A coupling's neighbours are the number of such pairs that an atom of its first site has, on average.", "With the same couplings, quantum spins S would have mean-field and Curie–Weiss temperatures (S + 1)/S times as large as these classical ones.", "With a U the couplings and magnons may still be too strong. Classical spins order too low, which can hide that in the temperature.", "An element's sites are numbered as they come in the structure.", "The remaining notes are on the crystal's structure and ground state.", "In our tests on ten oxides and oxychlorides of divalent Cu, the gap in r²SCAN with a U missed measured ones by 0.4 eV on average, and was from 1.0 too narrow to 0.4 too wide.", "r²SCAN+U can choose the wrong magnetic order, or give one to a crystal that really has none."], "caution": "Some of these results are doubtful; see the notes after them.", "structure": {"cell": {"a": 8.92, "b": 4.903, "c": 16.572, "beta": 118.36}, "sites": [["Ca", "2a", 0, 0, 0], ["Ca", "4e", 0.3043, 0.0383, 0.2653], ["Cu", "2d", 0.5, 0, 0.5], ["Cu", "4e", 0.2026, 0.5252, 0.3803], ["P", "4e", 0.034, 0.5155, 0.1597], ["P", "4e", 0.4377, 0.5087, 0.5941], ["O", "4e", 0.0317, 0.6731, 0.6431], ["O", "4e", 0.0909, 0.1442, 0.601], ["O", "4e", 0.1426, 0.5724, 0.8532], ["O", "4e", 0.1738, 0.0385, 0.7605], ["O", "4e", 0.2637, 0.5531, 0.509], ["O", "4e", 0.4286, 0.1912, 0.9178], ["O", "4e", 0.4362, 0.5967, 0.681], ["O", "4e", 0.5009, 0.7101, 0.8994]], "relaxed_in": "r²SCAN+U (U = 3 eV on Cu)", "starting_structure": "a measured one from the Crystallography Open Database"}, "values": {"curie_temperature_K": 2.9, "mean_field_temperature_K": 24, "curie_weiss_temperature_K": -17, "model_keeps_the_order": true, "magnon_bandwidth_meV": 12, "mean_spins_with_what_they_induce_μB": {"Cu1": 1.0, "Cu2": 1.0}, "chief_couplings": [{"pair": "Cu1–Cu2", "distance_Å": 3.38, "neighbours": 2, "spins": "opposed", "J_meV": -0.05}, {"pair": "Cu1–Cu2", "distance_Å": 3.55, "neighbours": 2, "spins": "opposed", "J_meV": -3.88}, {"pair": "Cu2–Cu2", "distance_Å": 4.78, "neighbours": 2, "spins": "parallel", "J_meV": 0.1}, {"pair": "Cu2–Cu2", "distance_Å": 4.9, "neighbours": 3, "spins": "parallel", "J_meV": 0.26}, {"pair": "Cu1–Cu1", "distance_Å": 4.9, "neighbours": 2, "spins": "parallel", "J_meV": 0.14}]}, "measured": ["Measured: Curie temperature 0.8 K (3D ordering of ferrimagnetic chains with net moment).", "Measured: Curie temperature 0.8 K."], "ground_state": {"method": "r²SCAN+U", "program": "dft", "energy_above_hull_meV_per_atom": 0, "magnetic_order": "ferrimagnetic", "kind_of_order_is_decided_in_this_method": false}, "notes_on_the_results": {"notes": ["They are fitted to E = −Σ J e·e over pairs of unit vectors, so a positive J favours parallel spins. There are 8 couplings, out to 6.5 Å, which take in those of longer bonds. Of the couplings, 2 are too small to tell from none, and taken as none. The fit misses the energies by 0.00 meV per spin, where those energies span 5.8 meV per spin.", "All of one atom's couplings add up to: Cu1 +8.14, Cu2 +4.89 meV. In such a sum each counts as positive where it favours this order. In the model, parallel spins lie 5.2 meV per spin above this order, with the structure held.", "In the model this order is stable against every small turn, so no spiral, canting or other order lies lower.", "In one direction its order has next to no stiffness, since its layers or chains are hardly coupled or since couplings cancel, and a lone layer or chain of such spins never quite orders. So the Monte Carlo's figure is only an estimate: the temperature at which the order spreads across the finite sample that was simulated, or across one of its layers. Whether and where the real crystal orders would depend on its anisotropy and on quantum fluctuations, which are left out. In a ferrimagnet the Curie–Weiss temperature describes only the susceptibility far above the transition, and says little about the transition itself.", "The magnons are from linear spin-wave theory without anisotropy, and some spins twist almost freely, at least in one direction, so no stiffness is given for the long waves.", "The remaining notes are on the crystal's structure and ground state.", "The magnetic order is undecided, since the lowest states are too close to rank with confidence."]}, "run_times": {"this_property": ["r²SCAN+U single point, 14 runs (spin-polarised): from 26 s (52 atoms, 16 k-points) to 96 s (104 atoms, 9 k-points) on 16 vCPUs (AMD EPYC), summing to 10 min.", "UppASD, classical Heisenberg Monte Carlo temperature scan with the model's ground state and spin waves (6 spins and 20 couplings per cell, supercells of some thousands of spins): 18 s on 16 vCPUs (Intel Xeon).", "Together these used 2.8 vCPU-hours."]}}